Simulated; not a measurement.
{"formula": "KHgSbS3", "space_group": "C2/c", "property": "surface energy and band edges", "of": {"face": "(1 1 1)", "termination": "S, with Hg at 0.11 Å beneath it as cut"}, "method": {"name": "r²SCAN+rVV10 on a slab, with HSE06 for the band edges that are marked so", "program": "dft", "known_error": "In our tests on ten faces, ionisation energies were on average 0.4 eV off in HSE06 and 0.8 in r²SCAN, and up to 1.1 and 1.7 too low (MgO), and seven faces' affinities 0.3 and 0.4 eV off on average, and up to 0.9 and 1.2; the surface energy is untested."}, "notes": ["The cut breaks 6.8 K–S (3.10 to 3.33 Å) and 3.4 Hg–S (2.47 to 2.81 Å) bonds per nm², for the two new faces together.", "The slab is bare and stoichiometric. A learned potential (PET-OMat) chose its cut and starting positions, from which r²SCAN+rVV10 relaxed it, with its middle held. A reconstruction may have been missed.", "The values leave out spin–orbit coupling.", "The remaining notes are on the crystal's structure and ground state.", "The gap in r²SCAN+rVV10 is typically 20 to 30% too narrow, by our tests."], "values": {"surface_energy_J_per_m2": 0.33, "ionisation_energy_eV": 4.91, "electron_affinity_eV": 2.98, "ionisation_energy_hse06_eV": 5.24, "electron_affinity_hse06_eV": 2.68, "gap_at_face_eV": 1.93, "tensile_surface_stress_averaged_over_directions_N_per_m": 0.3, "outer_atoms_move_out_from_slab_middle_A": {"S": 0.06}}, "structure": {"cell": {"a": 9.018, "b": 8.582, "c": 16.936, "beta": 104.74}, "sites": [["K", "8f", 0.1791, 0.0677, 0.0798], ["Hg", "4e", 0, 0.3021, 0.25], ["Hg", "4e", 0, 0.8196, 0.25], ["Sb", "8f", 0.1696, 0.4175, 0.5942], ["S", "8f", 0.0287, 0.2255, 0.8972], ["S", "8f", 0.1092, 0.256, 0.3971], ["S", "8f", 0.2359, 0.4976, 0.7339]], "relaxed_in": "r²SCAN+rVV10", "starting_structure": "a measured one from the Crystallography Open Database", "slab": {"atoms": 72, "thickness_A": 16.3, "surface_cell": {"a": 6.22, "b": 19.09, "gamma": 79.7}}}, "ground_state": {"method": "r²SCAN+rVV10", "program": "dft", "energy_above_hull_meV_per_atom": 1, "magnetic_order": "none"}, "run_times": {"this_property": ["The learned potential PET-OMat, first guess at the structure, which DFT may not use (24 atoms): 13 s on 4 vCPUs (AMD EPYC).", "The learned potential PET-OMat, screening and relaxations of candidate slabs, 3 runs (at most 128 atoms): from 2.0 min (1 face) to 13 min (16 faces) on 16 vCPUs (AMD EPYC), summing to 18 min.", "r²SCAN+rVV10 relaxation in a fixed cell, 7 runs (cell with vacuum): from 17 s (24 atoms, 9 k-points, 6 steps) to 2.8 min (120 atoms, 3 k-points, 7 steps) on 16 vCPUs, summing to 7.8 min.", "r²SCAN+rVV10 single point, 12 runs: from 9 s (24 atoms, 16 k-points, cell with vacuum) to 2.0 min (72 atoms, 8 k-points, cell with vacuum) on 16 vCPUs, summing to 6.8 min.", "r²SCAN+rVV10 single point (24 atoms, 4 k-points, cell with vacuum): 30 s on 4 vCPUs (Intel Xeon).", "r²SCAN+rVV10 single point with band energies, 3 runs (cell with vacuum): from 59 s (48 atoms, 16 k-points, bands at 20 k-points) to 3.3 min (120 atoms, 4 k-points, bands at 11 k-points) on 16 vCPUs, summing to 5.5 min.", "r²SCAN+rVV10 single point with band energies, 2 runs (24 atoms, bands at 1 k-point): 32 s (15 k-points) and 39 s (18 k-points) on 4 vCPUs (Intel Xeon).", "HSE06 single point with band energies (24 atoms, 18 k-points, bands at 4 k-points): 35 s on 32 vCPUs (Intel Xeon).", "HSE06 single point, 3 runs (cell with vacuum): from 30 s (24 atoms, 4 k-points) to 3.9 min (72 atoms, 2 k-points) on 16 vCPUs (Intel Xeon), summing to 6.1 min.", "Together these used 12 vCPU-hours.", "These runs were for 4 cuts of its faces together."]}}